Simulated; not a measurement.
{"formula": "NbAs", "space_group": "Cmcm", "property": "Bader charges", "method": {"name": "r²SCAN, with Bader's analysis of the density", "program": "our DFT code", "known_error": "In our tests on over 100 crystals, our DFT code's and VASP's mean charges of an element differed by 0.01 e in the median, and by about 0.3 e at most, in perchlorates, where our DFT code's match a calculation with all the electrons."}, "notes": ["Sites are numbered by element in the order of the structure's list, and are given only where an element's atoms differ by 0.05 e or more.", "A Bader charge is not an oxidation state: in a salt it's usually smaller, and in an alloy it also counts how the atoms share the space.", "Our own script averages the atoms' charges, and gives any maximum of the density on a bond between two like atoms of a non-metal or metalloid to those atoms.", "Electrons between the atoms, as in an electride, count as an atom's unless the density has a maximum there."], "values": {"mean_charges_e": {"Nb": 1.03, "As": -1.03}, "charges_of_unlike_sites_e": {"Nb1": 0.93, "Nb2": 1.07, "As1": -1.28, "As2": -0.9}, "mean_basin_volumes_Å3": {"Nb": 14.8, "As": 19.6}}, "structure": {"cell": {"a": 3.491, "b": 9.335, "c": 12.671}, "sites": [["Nb", "4c", 0, 0.1223, 0.25], ["Nb", "8f", 0, 0.4273, 0.1101], ["As", "4c", 0, 0.8301, 0.25], ["As", "8f", 0, 0.1408, 0.0465]], "relaxed_in": "r²SCAN", "starting_structure": "a calculated one from the Alexandria database"}, "ground_state": {"method": "r²SCAN", "program": "our DFT code", "energy_above_hull_meV_per_atom": 86, "magnetic_order": "none"}, "notes_on_the_results": {"notes": ["The remaining notes are on the crystal's structure and ground state.", "The crystal lies 86 meV per atom above another structure of this formula, a measured one (COD 1537320) in space group I4_1md."]}, "run_times": {"this_property": ["Our DFT code, r²SCAN single point with Bader charges (12 atoms, 480 k-points): 15 s on 16 vCPUs (AMD EPYC)."]}}